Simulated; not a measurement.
{"formula": "Tl3SbBr6", "space_group": "P2_1/c", "property": "relaxed structure and formation energy", "method": {"name": "r²SCAN+rVV10", "program": "our DFT code"}, "notes": ["A learned potential took the relaxation's first steps, and DFT finished it. No distortion of lower symmetry was looked for, except any that an order of spins or orbitals brings, so the crystal may be unstable against one.", "The values with spin–orbit coupling rest on a further run, with no atom moved. All the others leave it out. In our tests on six compounds, our DFT code and VASP differed by 0.01 eV per atom on average in the coupling's effect on the formation energy.", "The hull is built from a list of measured and predicted phases of these elements, in the same method. Most of those were relaxed by a learned potential and then loosely by DFT, which in a few left the potential's cell as it was.", "Without spin–orbit coupling, which lowers free atoms of Tl, Pb, Bi and Po, the cohesive energy is too high.", "A label such as Tl1 counts that element's sites, in the structure's order.", "The formation energy is relative to hcp Tl, rhombohedral Sb and solid Br₂.", "Without spin–orbit coupling, the gap in r²SCAN+rVV10 of a halide of Tl or Pb is typically about 10% too narrow.", "With spin–orbit coupling a gap in r²SCAN+rVV10 is usually too narrow, so it needn't be nearer the real one than the gap without."], "structure": {"cell": {"a": 7.249, "b": 8.61, "c": 12.73, "beta": 120.52}, "sites": [["Tl", "2a", 0, 0, 0], ["Tl", "4e", 0.1929, 0.1013, 0.7493], ["Sb", "2d", 0.5, 0, 0.5], ["Br", "4e", 0.1245, 0.1585, 0.4498], ["Br", "4e", 0.2897, 0.7116, 0.428], ["Br", "4e", 0.4141, 0.0591, 0.2627]], "relaxed_in": "r²SCAN+rVV10", "before_relaxation": {"source": "a calculated one from the Open Quantum Materials Database", "space_group": "P2_1/c", "cell": {"a": 7.702, "b": 8.534, "c": 13.433, "beta": 122.7}, "sites": [["Tl", "2a", 0, 0, 0], ["Tl", "4e", 0.207, 0.0818, 0.742], ["Sb", "2d", 0.5, 0, 0.5], ["Br", "4e", 0.1462, 0.1707, 0.4486], ["Br", "4e", 0.2661, 0.7186, 0.4255], ["Br", "4e", 0.4024, 0.056, 0.2677]]}}, "values": {"formation_energy_eV_per_atom": -0.837, "energy_above_hull_meV_per_atom": 19, "cohesive_energy_eV_per_atom": 2.71, "band_gap_eV": 2.05, "gap_is_direct": true, "least_direct_gap_eV": 2.05, "density_g_per_cm3": 5.89, "volume_Å3_per_atom": 34.22, "magnetic_order": "none", "formation_energy_with_spin_orbit_eV_per_atom": -0.781, "band_gap_with_spin_orbit_eV": 1.77, "least_direct_gap_with_spin_orbit_eV": 1.77, "dimensions_of_bonding": 3, "is_polar": false, "nearest_neighbours_Å": {"Sb–Br": 2.8, "Tl–Br": 3.2}, "neighbours": {"Tl1": "6 Br (2 at 3.20, 2 at 3.23 and 2 at 3.24 Å) [TlBr₆ octahedron, angles 80 to 100°]", "Tl2": "7 Br at 3.24 to 3.62 Å [1 more Br at 4.02 Å]", "Sb": "6 Br (2 at 2.80 and 4 at 2.81 Å) [SbBr₆ octahedron, angles 87 to 93°]", "Br1": "1 Sb at 2.81 Å and 4 Tl at 3.23 to 3.62 Å", "Br2": "1 Sb at 2.81 Å and 3 Tl (1 at 3.24, 1 at 3.36 and 1 at 3.45 Å)", "Br3": "1 Sb at 2.80 Å and 3 Tl (1 at 3.20, 1 at 3.24 and 1 at 3.30 Å)"}, "lowest_mixture_of_other_formulas": [{"formula": "Tl2SbBr5", "space_group": "Pnma", "share_of_atoms": 0.8, "formation_energy_eV_per_atom": -0.832, "structure_is_by_analogy": true}, {"formula": "TlBr", "space_group": "Pm-3m", "share_of_atoms": 0.2, "formation_energy_eV_per_atom": -0.954, "structure_is_from": "the Materials Project"}], "energy_above_that_mixture_meV_per_atom": 19}, "notes_on_the_results": {"notes": ["Through its 6 Br, Tl1 shares faces with 2 Tl, edges with 2 Tl, and corners with 4 Tl (Tl–Br–Tl 105 to 128°) and 6 Sb. Through its 7 Br, Tl2 shares a face with 1 Tl, edges with 4 Tl and 3 Sb, and corners with 6 Tl and 1 Sb. Through its 6 Br, Sb shares edges with 6 Tl, and corners with 8 Tl.", "Another structure of this formula, one built by analogy with a form of Tl₃BiCl₆, in space group P4_2/m, lies 18 meV per atom below the crystal. That structure has a formation energy of −0.855 eV per atom and 32.3 Å³ per atom, and is listed with 20 atoms in its primitive cell. On its own mesh of k-points, that structure's gap is 2.4 eV in r²SCAN+rVV10.", "No moments survive from a start with parallel spins.", "The band gap is direct, at Γ."], "on_the_method": {"known_error": "On compounds with a large volume per atom in our tests, it missed measured formation enthalpies by 0.06 eV per atom and volumes by 1.7% on average. Its competing phases and elements may have used any of our builds. Put on one zero, their energies agreed within 0.13 meV per atom in nine of ten, but about one magnetic run in fifty ended in another state."}}, "run_times": {"relaxation_and_ground_state": ["The learned potential PET-MAD, first guess at the structure, which DFT may not use (20 atoms): 12 s on 4 vCPUs (AMD EPYC).", "Our DFT code, r²SCAN+rVV10 single point, 2 runs (20 atoms, 12 k-points): 20 s and 32 s (spin-polarised) on 4 vCPUs (Intel Xeon).", "Our DFT code, r²SCAN+rVV10 relaxation, 2 runs (20 atoms): 25 s (12 k-points, 6 steps) and 35 s (60 k-points, 2 steps) on 4 vCPUs (Intel Xeon 6975P-C).", "Our DFT code, r²SCAN+rVV10 single point with band energies, 2 runs (20 atoms, 16 k-points): 16 s (bands at 44 k-points) and 19 s (bands at 25 k-points) on 16 vCPUs (Intel Xeon).", "Our DFT code, r²SCAN+rVV10+SOC single point with band energies, 2 runs (20 atoms, 12 k-points): 19 s (bands at 11 k-points) and 31 s (with a search for the band edges over many further k-points) on 16 vCPUs (Intel Xeon).", "Together these used 31 vCPU-minutes."]}}